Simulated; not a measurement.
{"formula": "LiTiP2O7", "space_group": "P2_1", "property": "Bader charges", "method": {"name": "r²SCAN+U (U = 1.4 eV on Ti), with Bader's analysis of the density", "program": "our DFT code", "known_error": "In our tests on over 100 crystals, our DFT code's and VASP's mean charges of an element differed by 0.01 e in the median, and by about 0.3 e at most, in perchlorates, where our DFT code's match a calculation with all the electrons."}, "notes": ["Sites are numbered by element in the order of the structure's list, and are given only where an element's atoms differ by 0.05 e or more.", "A Bader charge is not an oxidation state: in a salt it's usually smaller, and in an alloy it also counts how the atoms share the space.", "Our own script averages the atoms' charges, and gives any maximum of the density on a bond between two like atoms of a non-metal or metalloid to those atoms.", "The remaining notes are on the crystal's structure and ground state.", "r²SCAN+U can choose the wrong magnetic order, or give one to a crystal that really has none.", "A U can give moments to a compound with one d electron that really has none, as it does the metal SrVO₃, and VO₂, whose ions really pair."], "caution": "The crystal's structure or ground state is in some doubt; see the notes after the results.", "values": {"mean_charges_e": {"Li": 0.92, "Ti": 2.17, "P": 3.89, "O": -1.55}, "charges_of_unlike_sites_e": {"O1": -1.51, "O2": -1.56, "O3": -1.56, "O4": -1.55, "O5": -1.55, "O6": -1.61, "O7": -1.53}, "mean_basin_volumes_Å3": {"Li": 3.5, "Ti": 8.2, "P": 2.8, "O": 16.4}}, "structure": {"cell": {"a": 4.912, "b": 8.226, "c": 7.006, "beta": 108.48}, "sites": [["Li", "2a", 0.1714, 0, 0.1648], ["Ti", "2a", 0.2077, 0.3575, 0.2272], ["P", "2a", 0.2183, 0.068, 0.5818], ["P", "2a", 0.4062, 0.6785, 0.0295], ["O", "2a", 0.039, 0.5259, 0.3524], ["O", "2a", 0.1328, 0.1548, 0.3806], ["O", "2a", 0.1995, 0.8211, 0.9898], ["O", "2a", 0.2493, 0.5166, 0.0093], ["O", "2a", 0.3893, 0.182, 0.0946], ["O", "2a", 0.404, 0.2003, 0.7395], ["O", "2a", 0.4012, 0.9201, 0.5808]], "relaxed_in": "r²SCAN+U (U = 1.4 eV on Ti)", "starting_structure": "a calculated one from the Materials Project"}, "ground_state": {"method": "r²SCAN+U", "program": "our DFT code", "energy_above_hull_meV_per_atom": 0, "magnetic_order": "ferromagnetic", "kind_of_order_is_decided_in_this_method": false}, "notes_on_the_results": {"notes": ["The remaining notes are on the crystal's structure and ground state.", "The magnetic order is undecided, since the lowest states are too close to rank with confidence.", "The gap depends on the order: in r²SCAN+U and on the same k-points, another state, with opposed spins and no net moment, has a gap that is 0.12 eV wider."]}, "run_times": {"this_property": ["Our DFT code, r²SCAN+U single point with Bader charges (22 atoms, 144 k-points, spin-polarised): 48 s on 16 vCPUs (AMD EPYC)."]}}